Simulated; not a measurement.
{"formula": "PbCuScSe3", "space_group": "Cmcm", "property": "refractive index and optical absorption", "method": {"name": "r²SCAN by independent particles, moved to HSE06's gap, without excitons, local fields, phonons or spin–orbit coupling", "program": "dft", "known_error": "In our tests on 54 crystals with direct gaps over 1.2 eV, it missed the refractive index measured below the gap by 3% on average, while Abbe numbers were about a quarter too high, and absorption near the edge was often only half the measured."}, "notes": ["If p, d or f levels of Pb form a band edge, spin–orbit coupling mixes them, which can brighten a weak or forbidden transition, though not one that parity forbids, and can shrink the spread between polarisations.", "The onsets share the error of HSE06's gap. In our tests on 56 compounds of Tl, Pb or Bi, HSE06 without spin–orbit coupling missed the measured gap by 0.5 eV on average, and was usually too wide.", "Coordinates of k are in the reciprocal axes of the conventional cell.", "The remaining notes are on the crystal's structure and ground state.", "r²SCAN puts Cu's and Ag's filled d levels too high, so such a compound's gap is typically 0.6 to 1.1 eV too narrow, and can close.", "With spin–orbit coupling a gap in r²SCAN is usually too narrow, so it needn't be nearer the real one than the gap without."], "caution": "Some of these results are doubtful; see the notes after them.", "structure": {"cell": {"a": 3.948, "b": 13.455, "c": 10.164}, "sites": [["Pb", "4c", 0, 0.2434, 0.25], ["Cu", "4c", 0, 0.532, 0.25], ["Sc", "4a", 0, 0, 0], ["Se", "4c", 0, 0.9238, 0.25], ["Se", "8f", 0, 0.3647, 0.556]], "relaxed_in": "r²SCAN", "starting_structure": "a calculated one, made by putting other elements into a structure from the Materials Project or the Crystallography Open Database and relaxing it with the learned potential PET-OMat"}, "values": {"refractive_index_at_long_wavelengths": 3.25, "electronic_permittivity": 10.5, "refractive_index_at_589_nm": 3.89, "refractive_index_at_589_nm_by_polarisation": {"along a": 3.93, "along b": 3.76, "along c": 3.99}, "birefringence_at_long_wavelengths": 0.12, "birefringence_at_589_nm": 0.239, "abbe_number": null, "onset_of_direct_absorption_at_1_per_μm_eV": 1.97, "onset_above_band_gap_eV": 0.43, "onset_of_direct_absorption_at_10_per_μm_eV": 2.54, "direct_absorption_at_589_nm_per_μm": 1.8, "efficiency_of_an_ideal_solar_cell_0.5_μm_thick_by_direct_absorption_percent": 17.2}, "ground_state": {"method": "r²SCAN", "program": "dft", "energy_above_hull_meV_per_atom": 2, "magnetic_order": "none"}, "notes_on_the_results": {"notes": ["Every transition is moved up by 0.61 eV, which makes the least direct gap 1.86 eV, as in HSE06. The band gap in HSE06 is 1.54 eV, and without phonons nothing is absorbed between the two.", "The transition across r²SCAN's least direct gap, at the zone-boundary point k = (0, 1, 0), is weak: its Kane energy 2|p|²/m is 0.49 eV, as a mean over polarisations (1.5 along a, 0.00 along b and 0.00 along c). The first transition at that point whose mean Kane energy is 1 eV or more lies 0.77 eV higher.", "Some polarisation reaches 1 per μm at 1.88 eV, and at 2.23 eV all of them do, a spread of 0.35 eV. By axis, it is first reached at 1.88 eV along a, 2.23 eV along b and 2.12 eV along c.", "Up to 9 eV, the mean ε₂, smoothed by 0.1 eV, has a peak of 18 at 3.4 eV.", "Light of 589 nm lies above the direct gap, so the index there is the real part of a complex one, which we haven't tested and which can change fast with the wavelength. The mean index rises by 0.9381 from 656 to 486 nm, for an Abbe number of 3.1, which doesn't count, since the crystal absorbs at or near those wavelengths.", "Sunlight (AM1.5G) offers 27.7 mA/cm² above the band gap of 1.54 eV, of which a film 500 nm thick on a mirror, with no reflection at its front, absorbs 15.3 by direct transitions. With only the radiative loss of a perfect absorber with that gap, a film's efficiency would be 17.2%. With so indirect a gap a real film also absorbs with a phonon's help, as silicon does, and could be far more efficient.", "Spin–orbit coupling, which is left out, narrows the least direct gap by 0.18 eV, and may move the onsets by as much. The absorption at 589 nm could then be much stronger. A solar cell's efficiency could be far from this one."]}, "run_times": {"this_property": ["HSE06 single point with band energies (12 atoms, 81 k-points, bands at 7 k-points): 48 s on 16 vCPUs (Intel Xeon).", "r²SCAN single point with independent-particle optics (12 atoms, 80 k-points, 40-point k-mesh for the optics, 153 bands, k·p interpolation between the k-points): 60 s on 4 vCPUs (AMD EPYC).", "r²SCAN single point with independent-particle optics (12 atoms, 80 k-points, 1 k-point for the optics, 28 empty bands): 32 s on 4 vCPUs (Intel Xeon).", "Together these used 19 vCPU-minutes."]}}